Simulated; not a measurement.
{"formula": "Ba2InSbS5", "space_group": "Cmc2_1", "property": "electric field gradients and quadrupole couplings", "method": {"name": "r²SCAN+rVV10", "program": "dft", "known_error": "In our tests on 74 crystals, 83 quadrupole couplings of various elements lay typically 10% from the measured ones, and within 25% four times in five, though small ones can be far off."}, "notes": ["The gradients are for atoms at rest. Vzz is the tensor's principal value of largest size. A coupling is the size of eQVzz/h, for the isotope's tabulated quadrupole moment Q (Stone, IAEA, INDC(NDS)-0833, 2021). A site's number counts its element's sites in the structure's order.", "Spin–orbit coupling is left out, which can move the gradients at and beside In and Sb. In our tests it moved some heavy elements' by next to nothing, and Bi's in Bi₂Se₃ by over half.", "The remaining notes are on the crystal's structure and ground state.", "The gap in r²SCAN+rVV10 is typically 20 to 30% too narrow, by our tests."], "caution": "Some of these results are doubtful; see the notes after them.", "values": {"sites": {"Ba1": {"Vzz_1e21_V_per_m2": -8.42, "asymmetry": 0.11, "isotope": "137Ba", "quadrupole_coupling_size_MHz": 48.0, "highest_NQR_line_MHz": 24.1}, "Ba2": {"Vzz_1e21_V_per_m2": 3.41, "asymmetry": 0.61, "isotope": "137Ba", "quadrupole_coupling_size_MHz": 19.4, "highest_NQR_line_MHz": 10.3}, "In": {"Vzz_1e21_V_per_m2": 6.67, "asymmetry": 0.64, "isotope": "115In", "quadrupole_coupling_size_MHz": 125, "highest_NQR_line_MHz": 20.0}, "Sb": {"Vzz_1e21_V_per_m2": -17.4, "asymmetry": 0.01, "Vzz_axis": "along b (towards a neighbouring S)", "isotope": "121Sb", "quadrupole_coupling_size_MHz": 229, "highest_NQR_line_MHz": 68.6}, "S1": {"Vzz_1e21_V_per_m2": 9.61, "asymmetry": 0.92, "isotope": "33S", "quadrupole_coupling_size_MHz": 16.1, "highest_NQR_line_MHz": 9.12}, "S2": {"Vzz_1e21_V_per_m2": -9.37, "asymmetry": 0.66, "isotope": "33S", "quadrupole_coupling_size_MHz": 15.7, "highest_NQR_line_MHz": 8.41}, "S3": {"Vzz_1e21_V_per_m2": 3.51, "asymmetry": 0.08, "isotope": "33S", "quadrupole_coupling_size_MHz": 5.9, "highest_NQR_line_MHz": 2.95}, "S4": {"Vzz_1e21_V_per_m2": 11.8, "asymmetry": 0.21, "isotope": "33S", "quadrupole_coupling_size_MHz": 19.7, "highest_NQR_line_MHz": 9.94}, "S5": {"Vzz_1e21_V_per_m2": 9.86, "asymmetry": 0.07, "isotope": "33S", "quadrupole_coupling_size_MHz": 16.5, "highest_NQR_line_MHz": 8.28}}}, "structure": {"cell": {"a": 4.148, "b": 18.252, "c": 12.728}, "sites": [["Ba", "4a", 0, 0.1127, 0], ["Ba", "4a", 0, 0.131, 0.3808], ["In", "4a", 0, 0.4413, 0.2404], ["Sb", "4a", 0, 0.2189, 0.6664], ["S", "4a", 0, 0.0419, 0.6339], ["S", "4a", 0, 0.2833, 0.0289], ["S", "4a", 0, 0.3131, 0.3197], ["S", "4a", 0, 0.3528, 0.6877], ["S", "4a", 0, 0.4959, 0.909]], "relaxed_in": "r²SCAN+rVV10", "starting_structure": "a calculated one from the Alexandria database"}, "ground_state": {"method": "r²SCAN+rVV10", "program": "dft", "energy_above_hull_meV_per_atom": 10, "magnetic_order": "none"}, "notes_on_the_results": {"notes": ["Among the atoms of Sb, Vzz lies along 2 different directions.", "By Löwdin's projections, Sb's p orbital along the axis of Vzz holds 0.80 electrons, and the two across it 0.74 each on average. These counts move charge from anions to cations, so they compare only between sites with like neighbours, and to about 0.03 electron. In our tests an imbalance of under 0.2 electron followed the gradient poorly.", "Where the asymmetry is near 1, Vzz's sign and axis say little."]}, "run_times": {"this_property": ["r²SCAN+rVV10 single point with electric field gradients (18 atoms, 80 k-points): 19 s on 16 vCPUs (AMD EPYC).", "r²SCAN+rVV10 single point (18 atoms, 80 k-points): 22 s on 16 vCPUs (AMD EPYC).", "Together these used 11 vCPU-minutes."]}}